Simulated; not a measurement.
{"series": "Ions by the loss of NMe2 from La(NMe2)2X, in the gas", "what_changes": "the ligand X", "about": "These values are gathered from the members' own records, and the series may have further members that aren't given here. A pair of members is compared in the methods that have both. The methods disagree on it if two put it in opposite orders, each by more than any stated margin, and it's otherwise too close to tell if one is within that margin. Signs are counted likewise. A percentage is null where the mean size is within the margin. Agreement between methods doesn't show that they're right.", "quantities": [{"quantity": "the threshold at 0 K of dissociative attachment, with the electron on what is lost, in eV", "methods_and_checks": ["A threshold is the least energy that an electron has to bring for the parts at rest, with no barrier or resonance calculated, and a negative one means that the step gives out energy. Single points in PySCF, in a triple-zeta basis with diffuse functions (quadruple zeta for CCSD(T)), on ωB97X-D3(BJ) structures, with a shared spin–orbit shift and, unless the value is vertical, zero-point energy. A member may never have been made. Each ion has the lowest form that any start reached. Other isomers weren't searched for, and may lie lower. Thresholds of attachment aren't checked against measurements."], "members": [{"member": "e⁻ + LaH(NMe2)2 → LaH(NMe2) + NMe2⁻ (X = H)", "ωB97M-V": 3.15, "PBE0-D3(BJ)": 3.05, "r²SCAN-D4": 2.93, "B2GP-PLYP-D3(BJ)": 3.14, "CCSD(T)": 3.1}, {"member": "e⁻ + La(NH2)(NMe2)2 → La(NH2)(NMe2) + NMe2⁻ (X = NH2, amido)", "ωB97M-V": 3.05, "PBE0-D3(BJ)": 2.93, "r²SCAN-D4": 2.83, "B2GP-PLYP-D3(BJ)": 3.04, "CCSD(T)": 2.97}, {"member": "e⁻ + La(NMe2)3 → La(NMe2)2 + NMe2⁻ (X = NMe2, dimethylamido)", "ωB97M-V": 3.0, "PBE0-D3(BJ)": 2.85, "r²SCAN-D4": 2.75, "B2GP-PLYP-D3(BJ)": 2.96}, {"member": "e⁻ + La(NMe2)2(OH) → La(NMe2)(OH) + NMe2⁻ (X = OH, hydroxo)", "ωB97M-V": 2.94, "PBE0-D3(BJ)": 2.8, "r²SCAN-D4": 2.69, "B2GP-PLYP-D3(BJ)": 2.92, "CCSD(T)": 2.86}], "agreement": {"margin": 0.05, "all methods": {"on_each_member's_sign": {"agree": 4, "disagree": 0}, "on_each_pair's_order": {"agree": 4, "disagree": 0, "too_close_to_tell": 2}}, "PBE0-D3(BJ) against ωB97M-V": {"on_each_member's_sign": {"agree": 4, "disagree": 0}, "on_each_pair's_order": {"agree": 4, "disagree": 0, "too_close_to_tell": 2}, "mean_difference": -0.127, "mean_absolute_difference_as_percent_of_the_mean_size": 4.2, "mean_absolute_difference_in_changes_between_members_as_percent_of_their_mean_size": 25.0}, "r²SCAN-D4 against ωB97M-V": {"on_each_member's_sign": {"agree": 4, "disagree": 0}, "on_each_pair's_order": {"agree": 5, "disagree": 0, "too_close_to_tell": 1}, "mean_difference": -0.235, "mean_absolute_difference_as_percent_of_the_mean_size": 7.7, "mean_absolute_difference_in_changes_between_members_as_percent_of_their_mean_size": 17.6}, "B2GP-PLYP-D3(BJ) against ωB97M-V": {"on_each_member's_sign": {"agree": 4, "disagree": 0}, "on_each_pair's_order": {"agree": 4, "disagree": 0, "too_close_to_tell": 2}, "mean_difference": -0.02, "mean_absolute_difference_as_percent_of_the_mean_size": 0.7, "mean_absolute_difference_in_changes_between_members_as_percent_of_their_mean_size": 14.7}, "CCSD(T) against ωB97M-V": {"on_each_member's_sign": {"agree": 3, "disagree": 0}, "on_each_pair's_order": {"agree": 3, "disagree": 0}, "mean_difference": -0.07, "mean_absolute_difference_as_percent_of_the_mean_size": 2.3, "mean_absolute_difference_in_changes_between_members_as_percent_of_their_mean_size": 14.3}}}, {"quantity": "the threshold at 0 K of dissociative ionisation, in eV", "methods_and_checks": ["A threshold is the least energy that an electron has to bring for the parts at rest, with no barrier or resonance calculated, and a negative one means that the step gives out energy. Single points in PySCF, in a triple-zeta basis with diffuse functions (quadruple zeta for CCSD(T)), on ωB97X-D3(BJ) structures, with a shared spin–orbit shift and, unless the value is vertical, zero-point energy. A member may never have been made. Each ion has the lowest form that any start reached. Other isomers weren't searched for, and may lie lower. The check that follows covers only the members that are marked as within it. On 16 measured thresholds of dissociative ionisation (of halomethanes, three hydrides and three carbonyls), ωB97M-V is off by a mean of 0.25 eV (2.1%), which passes the limit of 3% that was set beforehand, as do its trends."], "members": [{"member": "e⁻ + La(NH2)(NMe2)2 → La(NH2)(NMe2)⁺ + NMe2 + 2 e⁻ (X = NH2, amido)", "ωB97M-V": 8.14, "PBE0-D3(BJ)": 8.04, "r²SCAN-D4": 7.91, "B2GP-PLYP-D3(BJ)": 8.22, "CCSD(T)": 8.21}, {"member": "e⁻ + La(NMe2)3 → La(NMe2)2⁺ + NMe2 + 2 e⁻ (X = NMe2, dimethylamido)", "ωB97M-V": 8.0, "PBE0-D3(BJ)": 7.87, "r²SCAN-D4": 7.75, "B2GP-PLYP-D3(BJ)": 8.04}, {"member": "e⁻ + La(NMe2)2(OH) → La(NMe2)(OH)⁺ + NMe2 + 2 e⁻ (X = OH, hydroxo)", "ωB97M-V": 8.03, "PBE0-D3(BJ)": 7.92, "r²SCAN-D4": 7.79, "B2GP-PLYP-D3(BJ)": 8.11, "CCSD(T)": 8.1}], "agreement": {"margin": 0.05, "all methods": {"on_each_member's_sign": {"agree": 3, "disagree": 0}, "on_each_pair's_order": {"agree": 2, "disagree": 0, "too_close_to_tell": 1}}, "PBE0-D3(BJ) against ωB97M-V": {"on_each_member's_sign": {"agree": 3, "disagree": 0}, "on_each_pair's_order": {"agree": 2, "disagree": 0, "too_close_to_tell": 1}, "mean_difference": -0.113, "mean_absolute_difference_as_percent_of_the_mean_size": 1.4, "mean_absolute_difference_in_changes_between_members_as_percent_of_their_mean_size": 21.4}, "r²SCAN-D4 against ωB97M-V": {"on_each_member's_sign": {"agree": 3, "disagree": 0}, "on_each_pair's_order": {"agree": 2, "disagree": 0, "too_close_to_tell": 1}, "mean_difference": -0.24, "mean_absolute_difference_as_percent_of_the_mean_size": 3.0, "mean_absolute_difference_in_changes_between_members_as_percent_of_their_mean_size": 14.3}, "B2GP-PLYP-D3(BJ) against ωB97M-V": {"on_each_member's_sign": {"agree": 3, "disagree": 0}, "on_each_pair's_order": {"agree": 2, "disagree": 0, "too_close_to_tell": 1}, "mean_difference": 0.0667, "mean_absolute_difference_as_percent_of_the_mean_size": 0.8, "mean_absolute_difference_in_changes_between_members_as_percent_of_their_mean_size": 28.6}, "CCSD(T) against ωB97M-V": {"on_each_member's_sign": {"agree": 2, "disagree": 0}, "on_each_pair's_order": {"agree": 1, "disagree": 0}, "mean_difference": 0.07, "mean_absolute_difference_as_percent_of_the_mean_size": 0.9, "mean_absolute_difference_in_changes_between_members_as_percent_of_their_mean_size": 0.0}}}, {"quantity": "the threshold at 0 K of dissociative attachment, with the electron on what remains, in eV", "methods_and_checks": ["A threshold is the least energy that an electron has to bring for the parts at rest, with no barrier or resonance calculated, and a negative one means that the step gives out energy. Single points in PySCF, in a triple-zeta basis with diffuse functions (quadruple zeta for CCSD(T)), on ωB97X-D3(BJ) structures, with a shared spin–orbit shift and, unless the value is vertical, zero-point energy. A member may never have been made. Each ion has the lowest form that any start reached. Other isomers weren't searched for, and may lie lower. Thresholds of attachment aren't checked against measurements."], "members": [{"member": "e⁻ + La(NH2)(NMe2)2 → La(NH2)(NMe2)⁻ + NMe2 (X = NH2, amido)", "ωB97M-V": 2.9, "PBE0-D3(BJ)": 2.8, "r²SCAN-D4": 2.77, "B2GP-PLYP-D3(BJ)": 2.9, "CCSD(T)": 2.71}, {"member": "e⁻ + La(NMe2)3 → La(NMe2)2⁻ + NMe2 (X = NMe2, dimethylamido)", "ωB97M-V": 2.87, "PBE0-D3(BJ)": 2.73, "r²SCAN-D4": 2.71, "B2GP-PLYP-D3(BJ)": 2.85}, {"member": "e⁻ + La(NMe2)2(OH) → La(NMe2)(OH)⁻ + NMe2 (X = OH, hydroxo)", "ωB97M-V": 2.79, "PBE0-D3(BJ)": 2.67, "r²SCAN-D4": 2.65, "B2GP-PLYP-D3(BJ)": 2.78, "CCSD(T)": 2.6}], "agreement": {"margin": 0.05, "all methods": {"on_each_member's_sign": {"agree": 3, "disagree": 0}, "on_each_pair's_order": {"agree": 2, "disagree": 0, "too_close_to_tell": 1}}, "PBE0-D3(BJ) against ωB97M-V": {"on_each_member's_sign": {"agree": 3, "disagree": 0}, "on_each_pair's_order": {"agree": 2, "disagree": 0, "too_close_to_tell": 1}, "mean_difference": -0.12, "mean_absolute_difference_as_percent_of_the_mean_size": 4.2, "mean_absolute_difference_in_changes_between_members_as_percent_of_their_mean_size": 36.4}, "r²SCAN-D4 against ωB97M-V": {"on_each_member's_sign": {"agree": 3, "disagree": 0}, "on_each_pair's_order": {"agree": 2, "disagree": 0, "too_close_to_tell": 1}, "mean_difference": -0.143, "mean_absolute_difference_as_percent_of_the_mean_size": 5.0, "mean_absolute_difference_in_changes_between_members_as_percent_of_their_mean_size": 27.3}, "B2GP-PLYP-D3(BJ) against ωB97M-V": {"on_each_member's_sign": {"agree": 3, "disagree": 0}, "on_each_pair's_order": {"agree": 2, "disagree": 0, "too_close_to_tell": 1}, "mean_difference": -0.01, "mean_absolute_difference_as_percent_of_the_mean_size": 0.4, "mean_absolute_difference_in_changes_between_members_as_percent_of_their_mean_size": 18.2}, "CCSD(T) against ωB97M-V": {"on_each_member's_sign": {"agree": 2, "disagree": 0}, "on_each_pair's_order": {"agree": 1, "disagree": 0}, "mean_difference": -0.19, "mean_absolute_difference_as_percent_of_the_mean_size": 6.7, "mean_absolute_difference_in_changes_between_members_as_percent_of_their_mean_size": 0.0}}}]}